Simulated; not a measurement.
{"series": "The residual resistivity of IrSi (MnP type) with O between the sites", "what_changes": "their number", "about": "These values are gathered from the members' own records, and the series may have further members that aren't given here. A pair of members is compared in the methods that have both. The methods disagree on it if two put it in opposite orders, each by more than any stated margin, and it's otherwise too close to tell if one is within that margin. Signs are counted likewise. A percentage is null where the mean size is within the margin. Agreement between methods doesn't show that they're right.", "quantities": [{"quantity": "the residual resistivity, in µΩ·cm", "methods_and_checks": ["The Kubo–Greenwood formula on plane-wave DFT in VASP, with our own extrapolation from an added scattering rate η to none, in three random supercells of about 200 sites, with their atoms at rest after relaxations by a learned potential and then PBEsol. That potential alone chose the place between the sites. The cells' scatter leaves a value unsure by several per cent or more, in all the methods alike, so close members' order is unsure. We didn't calculate whether a crystal would hold so much disorder. We compared about 680 of our results with about 3 defects for each 100 sites, in PBEsol, with the dilute limit by another method and program, which they needn't match exactly. In hosts with ample carriers, about 530 defects with no spin gave a median of 0.99 times that limit, with four fifths between 0.78 and 1.22 times, and all between 0.3 and 2.5. Another 70 weak scatterers, whose limit is under 5 µΩ·cm, gave 0.8 to 2.3 times, and 34 that were run with spin 0.2 to 1.9. In semimetals and other hosts with few carriers, 46 gave 0.1 to 3.3 times. That leaves out the cases that we call unresolved and ten whose guests lay in another place, and no larger amount was compared. The functionals share these errors, so their spread is no bound on them. This method narrowly passed its lab check on crystals. r²SCAN (or PBEsol, for three with moments) was off by a factor of 1.32 on average, where our limit for passing is 1.35, against the measured residual resistivities of 21 crystals with 2 to 26% of vacancies or solutes. It gave 0.6 to 1.3 times the measured value, but 3.5 times for one nitride whose perfect crystal is unstable. It put in the right order all ten pairs that differ only in amount, and whose measured values differ by over 20%. None had interstitials or exchanged atoms, and none was of NiAl, TiN, Ru, Mo, Rh or Ir."], "members": [{"member": "3.0 for each 100 of all its sites", "note": "In our other runs, in r²SCAN and PBEsol, this crystal distorted throughout a point defect's cell, so part of the value may come from the host's own distortion.", "r²SCAN": 218.0, "PBEsol": 202.0, "LDA": 199.0}, {"member": "6.0 for each 100 of all its sites", "note": "Above about 300 µΩ·cm, localisation and the functionals' too small gaps matter, so the true value may be far higher. In our other runs, in r²SCAN and PBEsol, this crystal distorted throughout a point defect's cell, so part of the value may come from the host's own distortion.", "r²SCAN": 305.0, "PBEsol": 285.0, "LDA": 282.0}, {"member": "12.0 for each 100 of all its sites", "note": "Above about 300 µΩ·cm, localisation and the functionals' too small gaps matter, so the true value may be far higher. In our other runs, in r²SCAN and PBEsol, this crystal distorted throughout a point defect's cell, so part of the value may come from the host's own distortion. A cell changed its shape by 4%, which a film's surroundings might not allow.", "r²SCAN": 473.0, "PBEsol": 422.0, "LDA": 417.0}], "agreement": {"margin": 2.0, "all methods": {"on_each_member's_sign": {"agree": 3, "disagree": 0}, "on_each_pair's_order": {"agree": 3, "disagree": 0}}, "PBEsol against r²SCAN": {"on_each_member's_sign": {"agree": 3, "disagree": 0}, "on_each_pair's_order": {"agree": 3, "disagree": 0}, "mean_difference": -29.0, "mean_absolute_difference_as_percent_of_the_mean_size": 8.7, "mean_absolute_difference_in_changes_between_members_as_percent_of_their_mean_size": 13.7}, "LDA against r²SCAN": {"on_each_member's_sign": {"agree": 3, "disagree": 0}, "on_each_pair's_order": {"agree": 3, "disagree": 0}, "mean_difference": -32.7, "mean_absolute_difference_as_percent_of_the_mean_size": 9.8, "mean_absolute_difference_in_changes_between_members_as_percent_of_their_mean_size": 14.5}}}]}